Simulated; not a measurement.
{"formula": "HfCo4Au", "space_group": "F-43m", "property": "relaxed structure and formation energy", "method": {"name": "r²SCAN", "program": "our DFT code", "known_error": "On magnetic metals in our tests, it missed measured formation enthalpies by 0.08 eV per atom and volumes by 2% on average. Its competing phases and elements may have used any of our builds. Put on one zero, their energies agreed within 0.13 meV per atom in nine of ten, but about one magnetic run in fifty ended in another state."}, "notes": ["A learned potential took the relaxation's first steps, and DFT finished it. No distortion of lower symmetry was looked for, except any that an order of spins or orbitals brings, so the crystal may be unstable against one.", "The values with spin–orbit coupling rest on a further run, with no atom moved and the spins started along c. All the others leave it out. In our tests on six compounds, our DFT code and VASP differed by 0.01 eV per atom on average in the coupling's effect on the formation energy.", "The hull is built from a list of measured and predicted phases of these elements, in the same method. Most of those were relaxed by a learned potential and then loosely by DFT, which in a few left the potential's cell as it was.", "In our tests the cohesive energies of 22 transition metals missed by 0.4 eV per atom on average, and a compound carries its elements' errors in proportion.", "The states at the Fermi level are averaged over about 0.1 eV.", "The formation energy is relative to hcp Hf, ferromagnetic fcc Co (lower in r²SCAN than its usual form) and fcc Au.", "Our list of phases has no other structure of this formula, so none was compared.", "r²SCAN puts the magnetic metals Cr, Fe and Co too low in energy beside many of their compounds, so one that has been made can seem unstable, most of all where that element is among its competing phases. In our tests, the formation energies of CoSb, Co₂P, Zr₂Co, HfCo₂, FeGe, FeSi and Cr₃Si lay about 0.1 to 0.2 eV per atom above measured ones, but those of Pt's alloys with Cr or Fe (CrPt₃, FePt, FePt₃ and Fe₃Pt) lay about as far below.", "r²SCAN can give a metal moments that are too large, or that the real one lacks, and can choose the wrong order."], "structure": {"cell": {"a": 6.827}, "sites": [["Hf", "4a", 0, 0, 0], ["Co", "16e", 0.6259, 0.6259, 0.6259], ["Au", "4c", 0.25, 0.25, 0.25]], "relaxed_in": "r²SCAN", "before_relaxation": {"source": "a calculated one from the Alexandria database", "space_group": "F-43m", "cell": {"a": 6.848}, "sites": [["Hf", "4a", 0, 0, 0], ["Co", "16e", 0.6247, 0.6247, 0.6247], ["Au", "4c", 0.25, 0.25, 0.25]]}}, "values": {"formation_energy_eV_per_atom": -0.193, "energy_above_hull_meV_per_atom": 41, "cohesive_energy_eV_per_atom": 4.97, "band_gap_eV": 0.0, "states_at_fermi_level_per_eV_per_atom": 1.03, "unenhanced_sommerfeld_coefficient_mJ_per_K2_per_mol_of_atoms": 2.42, "density_g_per_cm3": 12.76, "volume_Å3_per_atom": 13.26, "magnetic_order": "ferromagnetic", "kind_of_order_is_decided_in_this_method": true, "net_moment_μB_per_formula_unit": 6.25, "formation_energy_with_spin_orbit_eV_per_atom": -0.205, "band_gap_with_spin_orbit_eV": 0.0, "states_at_fermi_level_with_spin_orbit_per_eV_per_atom": 1.02, "dimensions_of_bonding": 3, "is_polar": false, "nearest_neighbours_Å": {"Co–Co": 2.4, "Co–Au": 2.83, "Hf–Co": 2.83}, "neighbours": {"Hf": "12 Co at 2.83 Å and 4 Au at 2.96 Å", "Co": "6 Co (3 at 2.40 and 3 at 2.43 Å), 3 Hf at 2.83 Å and 3 Au at 2.83 Å [icosahedron]", "Au": "12 Co at 2.83 Å and 4 Hf at 2.96 Å"}, "lowest_mixture_of_other_formulas": [{"formula": "Hf6Co23", "space_group": "Fm-3m", "share_of_atoms": 0.403, "formation_energy_eV_per_atom": -0.211, "structure_is_from": "the Materials Project"}, {"formula": "Co", "share_of_atoms": 0.347}, {"formula": "HfAu2", "space_group": "I4/mmm", "share_of_atoms": 0.25, "formation_energy_eV_per_atom": -0.596, "structure_is_from": "the Materials Project"}], "energy_above_that_mixture_meV_per_atom": 41}, "run_times": {"relaxation_and_ground_state": ["The learned potential PET-OMat, first guess at the structure, which DFT may not use (6 atoms): 10 s on 4 vCPUs (AMD EPYC).", "Our DFT code, r²SCAN single point, 2 runs (6 atoms, spin-polarised): 13 s (5×5×5 k-mesh) and 21 s (432 k-points, light settings) on 4 vCPUs (AMD EPYC).", "Our DFT code, r²SCAN relaxation (6 atoms, 8×8×8 k-mesh, spin-polarised, 5 steps): 21 s on 4 vCPUs (AMD EPYC).", "Our DFT code, r²SCAN relaxation, 5 runs (spin-polarised): from 18 s (6 atoms, 8×8×8 k-mesh, 5 steps) to 32 s (12 atoms, 256 k-points, 7 steps) on 16 vCPUs (AMD EPYC), summing to 2.0 min.", "Our DFT code, r²SCAN single point, 10 runs: from 6 s (6 atoms, 432 k-points, light settings) to 39 s (12 atoms, 256 k-points, spin-polarised, light settings) on 4 vCPUs (AMD EPYC), summing to 3.8 min.", "Our DFT code, r²SCAN single point, 3 runs (12 atoms, 500 k-points, spin-polarised): 15 to 22 s each on 16 vCPUs (AMD EPYC), summing to 54 s.", "Our DFT code, r²SCAN single point with band energies (6 atoms, 10×10×10 k-mesh, bands at 108 k-points, spin-polarised): 29 s on 4 vCPUs (AMD EPYC).", "Our DFT code, r²SCAN single point with density of states (6 atoms, 6×6×6 k-mesh, 12×12×12 k-mesh for the density of states, spin-polarised): 17 s on 4 vCPUs (AMD EPYC).", "Our DFT code, r²SCAN+SOC single point with density of states (6 atoms, 6×6×6 k-mesh, 12×12×12 k-mesh for the density of states): 28 s on 16 vCPUs (AMD EPYC).", "Together these used 77 vCPU-minutes."]}}